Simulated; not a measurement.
{"formula": "BaAg2SiSe2S2", "space_group": "Fmm2", "property": "electric field gradients and quadrupole couplings", "method": {"name": "r²SCAN+rVV10", "program": "dft", "known_error": "In our tests on 74 crystals, 83 quadrupole couplings of various elements lay typically 10% from the measured ones, and within 25% four times in five, though small ones can be far off."}, "notes": ["The gradients are for atoms at rest. Vzz is the tensor's principal value of largest size. A coupling is the size of eQVzz/h, for the isotope's tabulated quadrupole moment Q (Stone, IAEA, INDC(NDS)-0833, 2021).", "The remaining notes are on the crystal's structure and ground state.", "r²SCAN+rVV10 puts Cu's and Ag's filled d levels too high, so such a compound's gap is typically 0.6 to 1.1 eV too narrow, and can close."], "caution": "Some of these results are doubtful; see the notes after them.", "values": {"sites": {"Ag": {"Vzz_1e21_V_per_m2": 10.8, "asymmetry": 0.09}, "Ba": {"Vzz_1e21_V_per_m2": -2.38, "asymmetry": 0.88, "isotope": "137Ba", "quadrupole_coupling_size_MHz": 13.6, "highest_NQR_line_MHz": 7.63}, "Si": {"Vzz_1e21_V_per_m2": -1.23, "asymmetry": 0.15}, "Se": {"Vzz_1e21_V_per_m2": 21.9, "asymmetry": 0.77}, "S": {"Vzz_1e21_V_per_m2": 9.34, "asymmetry": 0.83, "Vzz_axis": "towards a neighbouring Si", "isotope": "33S", "quadrupole_coupling_size_MHz": 15.7, "highest_NQR_line_MHz": 8.69}}}, "structure": {"cell": {"a": 9.644, "b": 9.908, "c": 8.085}, "sites": [["Ag", "8b", 0.25, 0.25, 0], ["Ba", "4a", 0, 0, 0.2348], ["Si", "4a", 0, 0, 0.7247], ["Se", "8c", 0, 0.1892, 0.8845], ["S", "8d", 0.184, 0, 0.5807]], "relaxed_in": "r²SCAN+rVV10", "starting_structure": "a calculated one from the Open Quantum Materials Database"}, "ground_state": {"method": "r²SCAN+rVV10", "program": "dft", "energy_above_hull_meV_per_atom": 15, "magnetic_order": "none"}, "notes_on_the_results": {"notes": ["By Löwdin's projections, S's p orbital along the axis of Vzz holds 1.37 electrons, and the two across it 1.71 each on average. These counts move charge from anions to cations, so they compare only between sites with like neighbours, and to about 0.03 electron. In our tests such counts followed large changes of a gradient, but not always those of about 10%.", "Where the asymmetry is near 1, Vzz's sign and axis say little."]}, "run_times": {"this_property": ["r²SCAN+rVV10 single point with electric field gradients (8 atoms, 6×6×6 k-mesh): 29 s on 4 vCPUs (Intel Xeon).", "r²SCAN+rVV10 single point (8 atoms, 6×6×6 k-mesh): 32 s on 4 vCPUs (Intel Xeon).", "Together these used 4.1 vCPU-minutes."]}}